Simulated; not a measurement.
{"formula": "LaPrO2Br2", "space_group": "P4mm", "property": "band gap", "method": {"name": "HSE06, without phonons or spin–orbit coupling", "program": "our DFT code", "known_error": "In our tests on crystals other than halides to which it gave 4 to 6 eV, HSE06 missed 14 measured band gaps by 0.4 eV on average, nearly always too narrow, and 28 edges of absorption by as much, either way."}, "notes": ["Real 4f levels can lie within the gap, and absorb light below it.", "The remaining notes are on the crystal's structure and ground state.", "Pr is calculated as trivalent, with its 4f electrons held in the core, so their moment and levels are left out. Its PAW file is pslibrary's, regenerated with an added f projector that was set by agreement with VASP.", "Pr's filled 4f level can really lie above the anions' bands, and narrow the gap greatly. Pr₂O₃'s measured optical gap is 3.9 eV (quoted by Boust et al., arXiv:2110.00400), while in our test HSE06 gave 5.3 with Pr's 4f shell frozen."], "caution": "The crystal's structure or ground state is in some doubt; see the notes after the results.", "values": {"band_gap_eV": 5.32, "gap_type": "direct", "valence_top_at": "Γ", "conduction_bottom_at": "Γ", "least_direct_gap_eV": 5.32}, "structure": {"cell": {"a": 4.127, "c": 7.379}, "sites": [["La", "1a", 0, 0, 0], ["Pr", "1b", 0.5, 0.5, 0.3226], ["O", "2c", 0.5, 0, 0.1611], ["Br", "1a", 0, 0, 0.5211], ["Br", "1b", 0.5, 0.5, 0.7941]], "relaxed_in": "r²SCAN+rVV10", "starting_structure": "a calculated one from the Open Quantum Materials Database"}, "ground_state": {"method": "r²SCAN+rVV10", "program": "our DFT code", "energy_above_hull_meV_per_atom": 0, "band_gap_eV": 4.38, "magnetic_order_without_4f_moments": "none"}, "notes_on_the_results": {"notes": ["The remaining notes are on the crystal's structure and ground state.", "The crystal's strongest bonds, judged by their lengths, formed layers before its relaxation, and now form a three-dimensional network."]}, "run_times": {"this_property": ["Our DFT code, HSE06 single point with band energies (6 atoms, 75 k-points, bands at 2 k-points): 61 s on 16 vCPUs (Intel Xeon)."]}}